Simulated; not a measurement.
{"formula": "CaLaPd4Ge2", "space_group": "P-6m2", "property": "relaxed structure and formation energy", "method": {"name": "r²SCAN", "program": "dft", "known_error": "On alloys and other crystals with few anions or none in our tests, it missed measured formation enthalpies by 0.05 eV per atom and volumes by 1.5% on average. Its competing phases and elements may have used any of our builds. Put on one zero, their energies agreed within 0.13 meV per atom in nine of ten, but about one magnetic run in fifty ended in another state."}, "notes": ["A learned potential took the relaxation's first steps, and DFT finished it. No distortion of lower symmetry was looked for, except any that an order of spins or orbitals brings, so the crystal may be unstable against one.", "The hull is built from a list of measured and predicted phases of these elements, in the same method. Most of those were relaxed by a learned potential and then loosely by DFT, which in a few left the potential's cell as it was.", "In our tests the cohesive energies of 22 transition metals missed by 0.4 eV per atom on average, and a compound carries its elements' errors in proportion.", "The states at the Fermi level are averaged over about 0.1 eV.", "A label such as Pd1 counts that element's sites, in the structure's order.", "Our list of phases has no other structure of this formula, so none was compared."], "values": {"formation_energy_eV_per_atom": -0.76, "energy_above_hull_meV_per_atom": 94, "cohesive_energy_eV_per_atom": 4.53, "band_gap_eV": 0.0, "states_at_fermi_level_per_eV_per_atom": 0.55, "unenhanced_sommerfeld_coefficient_mJ_per_K2_per_mol_of_atoms": 1.29, "density_g_per_cm3": 7.74, "volume_Å3_per_atom": 20.11, "magnetic_order": "none", "dimensions_of_bonding": 3, "is_polar": false, "nearest_neighbours_Å": {"Pd–Ge": 2.59, "Ca–Pd": 2.98, "La–Pd": 3.07}, "neighbours": {"Ca": "8 Pd (2 at 2.98 and 6 at 3.10 Å) and 6 Ge at 3.47 Å", "La": "8 Pd (2 at 3.07 and 6 at 3.15 Å) and 6 Ge at 3.54 Å", "Pd1": "3 Ge at 2.59 Å, 3 Pd at 2.79 Å, 1 Ca at 2.98 Å and 3 La at 3.15 Å", "Pd2": "3 Ge at 2.59 Å, 3 Pd at 2.79 Å, 1 La at 3.07 Å and 3 Ca at 3.10 Å", "Ge": "6 Pd at 2.59 Å, 3 Ca at 3.47 Å and 3 La at 3.54 Å [distorted icosahedron]"}, "lowest_mixture_of_other_formulas": [{"formula": "CaPd2Ge", "space_group": "Pnma", "share_of_atoms": 0.5, "formation_energy_eV_per_atom": -0.793, "structure_is_from": "Alexandria"}, {"formula": "La4Pd12Ge", "space_group": "Im-3m", "share_of_atoms": 0.193, "formation_energy_eV_per_atom": -0.857, "structure_is_by_analogy": true}, {"formula": "La2Pd3Ge3", "space_group": "Pmmn", "share_of_atoms": 0.182, "formation_energy_eV_per_atom": -0.944, "structure_is_by_analogy": true}, {"formula": "La3Pd4Ge4", "space_group": "Immm", "share_of_atoms": 0.125, "formation_energy_eV_per_atom": -0.966, "structure_is_from": "the Materials Project"}], "energy_above_that_mixture_meV_per_atom": 94}, "structure": {"cell": {"a": 4.372, "c": 9.717}, "sites": [["Ca", "1a", 0, 0, 0], ["La", "1d", "1/3", "2/3", 0.5], ["Pd", "2g", 0, 0, 0.3066], ["Pd", "2h", "1/3", "2/3", 0.1845], ["Ge", "2i", "2/3", "1/3", 0.2451]], "relaxed_in": "r²SCAN", "before_relaxation": {"source": "a calculated one from the Open Quantum Materials Database", "space_group": "P-6m2", "cell": {"a": 4.421, "c": 9.615}, "sites": [["Ca", "1a", 0, 0, 0], ["La", "1d", "1/3", "2/3", 0.5], ["Pd", "2g", 0, 0, 0.3119], ["Pd", "2h", "1/3", "2/3", 0.1806], ["Ge", "2i", "2/3", "1/3", 0.2437]]}}, "notes_on_the_results": {"notes": ["The formation energy is relative to fcc Ca, double hcp La, fcc Pd (ferromagnetic in r²SCAN, unlike the real metal; the moments lower that metal by about 10 meV per Pd atom) and diamond Ge.", "No lower state came from starting with parallel spins."]}, "run_times": {"relaxation_and_ground_state": ["The learned potential PET-MAD, first guess at the structure, which DFT may not use (8 atoms): 16 s on 4 vCPUs (AMD EPYC).", "r²SCAN single point, 5 runs (8 atoms): from 15 s (605 k-points) to 35 s (81 k-points, spin-polarised) on 4 vCPUs (Intel Xeon), summing to 1.7 min.", "r²SCAN relaxation (8 atoms, 324 k-points, 6 steps): 65 s on 4 vCPUs (Intel Xeon).", "r²SCAN relaxation (8 atoms, 605 k-points, 5 steps): 8 s on 16 vCPUs (AMD EPYC).", "r²SCAN single point with band energies (8 atoms, 324 k-points, bands at 128 k-points): 29 s on 4 vCPUs (Intel Xeon).", "Together these used 16 vCPU-minutes."]}}